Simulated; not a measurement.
{"formula": "AgNiSe2", "space_group": "P6_3/mmc", "property": "magnetocrystalline anisotropy and orbital moments", "method": {"name": "r²SCAN with spin–orbit coupling, in the projected form, by second variation, summed by tetrahedra", "program": "dft", "known_error": "On 20 ferromagnetic metals in our tests, given their measured structures and orders, it had the measured easy direction for 16 and the anisotropy constant within a factor of two for 10, but another order can reverse its sign. r²SCAN has no unique form for spins that can tilt. On 60 random magnets with small cells, in the DFT code but with smearing, older PAW data and coarser k-meshes, the spin–orbit part in its multicollinear form, which we trust less, differed from the projected form's by a median of 21%, and had the other sign for 6. In the projected form, second variation came within 10% of self-consistent runs for 56 of the 58 of those that had both."}, "notes": ["The anisotropy is for 0 K, and includes the dipolar energy. We haven't tested the orbital moments against measurements.", "The remaining notes are on the crystal's structure and ground state.", "Without a U, r²SCAN can turn an insulating sulfide or selenide with moments into a metal, as r²SCAN did GaV₄S₈ in our tests, though most such metals had no gap in HSE06 either.", "r²SCAN can give a metal moments that are too large, or that the real one lacks, and can choose the wrong order."], "caution": "The crystal's structure or ground state is in some doubt; see the notes after the results.", "structure": {"cell": {"a": 3.561, "c": 15.085}, "sites": [["Ag", "2c", "1/3", "2/3", 0.25], ["Ni", "2a", 0, 0, 0], ["Se", "4f", "1/3", "2/3", 0.085]], "relaxed_in": "r²SCAN", "starting_structure": "a calculated one from the Alexandria database"}, "values": {"anisotropy_constant_MJ_per_m3": 0.2, "anisotropy_energy_meV_per_magnetic_atom": 0.1, "easy_axis": "c", "direction_is_clear_of_the_k_point_error": true, "orbital_moments_μB": {"spins along c": {"Ni": 0.046}, "spins along a": {"Ni": 0.049}}}, "ground_state": {"method": "r²SCAN", "program": "dft", "energy_above_hull_meV_per_atom": 59, "magnetic_order": "antiferromagnetic"}, "notes_on_the_results": {"notes": ["In the calculated order, spins are parallel out to 7.12 Å, and opposed in all of the Ni–Ni pairs at 7.54 Å and in all at 8.34 Å. The real crystal's pattern can be another.", "Spin–orbit coupling is added to the collinear state by second variation. In r²SCAN the spin moments within atomic spheres are Ni ±0.82 μB.", "The easy axis is c. Spins at right angles to it, along a, cost 0.104 meV per magnetic atom more, so K = 0.202 MJ/m³, to within about 0.035 from the k-points and how they are summed.", "In meV per magnetic atom, the energy along a less that along c is made of +0.112 from spin–orbit coupling in second variation with smearing, −0.001 from removing the smearing and −0.007 from the dipolar fields between the atoms (without a sample's shape). Half the change in each element's spin–orbit energy is Ag +0.070, Ni −0.024, Se +0.039. That splits what two elements cause together equally between them, and would add up to the first part if second order were exact.", "Orbital moments are means over a site's atoms, projected on orthogonalised (Löwdin) atomic orbitals, in second variation, and positive where parallel to the atom's spin.", "The dipolar part is summed over the spin density of the run without spin–orbit coupling. It leaves out each atom's field on itself, taking an atom to be all the points that lie nearest to it.", "In its projected form, r²SCAN sees the spin density only along the direction that is being tested, so a tilt of the spins away from that direction has no exchange field.", "The finest k-mesh has 2,904 points. The directions' energies are summed on it by tetrahedra, which have no smearing but converge more slowly with the k-mesh. The density, the spin and orbital moments and the elements' shares have a Gaussian smearing of 0.1 eV. The PAW data and the cutoff, of 528 eV, are the defaults of the DFT code.", "The remaining notes are on the crystal's structure and ground state.", "The Ni ions lie on a symmetry axis and, by a rough count from the net moment, may have their d level partly filled, and no run started from a Jahn–Teller distortion that alternates from ion to ion. So r²SCAN could have missed a gap that needs such a distortion, or an order of the orbitals or charges."]}, "run_times": {"this_property": ["r²SCAN single point (8 atoms, 363 k-points, spin-polarised): 44 s on 4 vCPUs (Intel Xeon).", "NumPy and SciPy, dipolar sum over the spin density: 7 s on 4 vCPUs (Intel Xeon).", "r²SCAN single point with force-theorem magnetic anisotropy, continued from the converged state (8 atoms, 363 k-points, 2,904-point k-mesh for the non-self-consistent bands, spin-polarised): 6.2 min on 4 vCPUs (Intel Xeon).", "Together these used 28 vCPU-minutes."]}}